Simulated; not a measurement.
{"formula": "AgAlP2Se6", "space_group": "C2", "property": "band gap under pressure", "method": {"name": "r²SCAN+rVV10, from cells of slightly less and more volume with the shape and atoms relaxed, at 0 K", "program": "dft", "known_error": "In our tests of r²SCAN on nine mostly stiff crystals without moments, the gap's dE/d ln V was on average 1.0 eV from the measured one and its dE/dP 7 meV per GPa, though a soft crystal's error per GPa can be many times that."}, "notes": ["Its molecules, chains or layers are only weakly bound to one another, so the modulus, and any slope per GPa, is rough.", "The remaining notes are on the crystal's structure and ground state.", "r²SCAN+rVV10 puts Cu's and Ag's filled d levels too high, so such a compound's gap is typically 0.6 to 1.1 eV too narrow, and can close."], "caution": "Some of these results are doubtful; see the notes after them.", "structure": {"cell": {"a": 6.341, "b": 10.994, "c": 7.059, "beta": 106.72}, "sites": [["Ag", "2a", 0, 0, 0], ["Al", "2a", 0, 0.6662, 0], ["P", "4c", 0.0528, 0.3334, 0.1644], ["Se", "4c", 0.2189, 0.5093, 0.2535], ["Se", "4c", 0.225, 0.6756, 0.7502], ["Se", "4c", 0.2465, 0.8146, 0.2508]], "relaxed_in": "r²SCAN+rVV10", "starting_structure": "a calculated one from the Materials Project"}, "values": {"gap_slope_with_pressure_meV_per_GPa": -26.7, "gap_slope_with_log_volume_eV": 0.69, "least_direct_gap_slope_with_log_volume_eV": -0.86, "hydrostatic_bulk_modulus_GPa": 25.7}, "ground_state": {"method": "r²SCAN+rVV10", "program": "dft", "energy_above_hull_meV_per_atom": 0, "band_gap_eV": 1.46, "magnetic_order": "none"}, "notes_on_the_results": {"notes": ["With 2% less and more volume (steps of 0.02 in ln V), and the shape and atoms relaxed, the pressure changes by +0.57 and −0.46 GPa, which is a bulk modulus of 25.7 GPa. Each 1% of volume changes a by 0.15%, b by 0.14% and c by 0.66%, and the angles too.", "The r²SCAN+rVV10 gap changes by −16 meV when squeezed and by +12 meV when stretched, so dE/d ln V is 0.69 eV and dE/dP is −26.7 meV per GPa.", "The least direct gap changes by +18 meV when squeezed and by −16 meV when stretched, so its dE/d ln V is −0.86 eV and its dE/dP is 33.3 meV per GPa.", "A slope of under 1 eV in the volume is within the method's error, so even its sign is unsure."]}, "run_times": {"this_property": ["r²SCAN+rVV10 relaxation in a fixed cell, 7 runs (10 atoms, 180 k-points): from 15 s (1 step) to 40 s (5 steps) on 16 vCPUs (AMD EPYC), summing to 3.6 min.", "r²SCAN+rVV10 single point with band energies, 3 runs (10 atoms, bands at 58 k-points): from 11 s (36 k-points) to 19 s (45 k-points) on 16 vCPUs, summing to 42 s.", "Together these used 69 vCPU-minutes."]}}